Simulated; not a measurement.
{"formula": "La2Rh4Sb3Te", "space_group": "P-4m2", "property": "plasma frequency and Fermi velocity", "method": {"name": "r²SCAN", "program": "The DFT code and BoltzTraP2 26.3.1", "known_error": "In our tests on 28 metals, its plasma frequencies missed the measured ones by 13% in the median and were mostly too high, most of all in the magnets Fe and FeSn, at 1.7 and 2.6 times the measured."}, "notes": ["BoltzTraP2 interpolated the bands from 2175 irreducible k-points. The sums over the Fermi surface are at 300 K, without spin–orbit coupling. The plasma frequency is Drude's, unscreened. All electrons are taken to have one mean free path λ, which isn't calculated. Correlations that make electrons heavier are left out.", "These are the figures of the magnetic order that is given, and can change much with that order.", "The remaining notes are on the crystal's structure and ground state.", "The magnetic orders were compared without spin–orbit coupling, which is strong on Rh, and can change which is lowest."], "caution": "The crystal's structure or ground state is in some doubt; see the notes after the results.", "structure": {"cell": {"a": 4.606, "c": 10.361}, "sites": [["La", "2g", 0, 0.5, 0.2444], ["Rh", "1a", 0, 0, 0], ["Rh", "1b", 0.5, 0.5, 0], ["Rh", "2g", 0, 0.5, 0.6188], ["Sb", "1c", 0.5, 0.5, 0.5], ["Sb", "2g", 0, 0.5, 0.8693], ["Te", "1d", 0, 0, 0.5]], "relaxed_in": "r²SCAN", "starting_structure": "a calculated one from the Alexandria database"}, "values": {"plasma_frequency_eV": 2.99, "rms_fermi_velocity_1e5_m_per_s": 3.42, "resistivity_times_mean_free_path_1e-16_ohm_m2": 21.1, "lowest_plasma_frequency_eV": 1.7, "highest_plasma_frequency_eV": 3.46, "resistivity_times_mean_free_path_along_best_axis_1e-16_ohm_m2": 16.3, "resistivity_times_mean_free_path_along_worst_axis_1e-16_ohm_m2": 50.7}, "ground_state": {"method": "r²SCAN", "program": "dft", "energy_above_hull_meV_per_atom": 83, "magnetic_order": "antiferromagnetic", "kind_of_order_is_decided_in_this_method": false}, "notes_on_the_results": {"notes": ["The plasma frequency is 3.46 eV in the ab plane and 1.70 along c, with a root mean square of 2.99. On their own k-mesh, these sums have 0.64 states per eV and atom at the Fermi level.", "The resistivity times λ is 16.3 × 10⁻¹⁶ Ω m² in the ab plane and 50.7 along c, with a harmonic mean of 21.1.", "The remaining notes are on the crystal's structure and ground state.", "The magnetic order is undecided, since the lowest states are too close to rank with confidence. DFT often gives a metal weak moments that the real one lacks, so this one's may not be real."]}, "run_times": {"this_property": ["r²SCAN single point with band energies, 18 runs (20 atoms, 256 k-points, spin-polarised): from 48 s (bands at 63 k-points) to 7.9 min (bands at 320 k-points) on 16 vCPUs, summing to 67 min.", "BoltzTraP2, band interpolation and Boltzmann transport, 6 runs (20 atoms, 24 bands): from 5 s (132 irreducible k-points) to 63 s (2,175 irreducible k-points) on 4 vCPUs (AMD EPYC), summing to 1.8 min.", "Together these used 18 vCPU-hours."]}}